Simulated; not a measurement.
{"formula": "InSn5Te6", "space_group": "C2/m", "property": "Bader charges", "method": {"name": "r²SCAN+rVV10, with Bader's analysis of the density", "program": "our DFT code", "known_error": "In our tests on over 100 crystals, our DFT code's and VASP's mean charges of an element differed by 0.01 e in the median, and by about 0.3 e at most, in perchlorates, where our DFT code's match a calculation with all the electrons."}, "notes": ["A Bader charge is not an oxidation state: in a salt it's usually smaller, and in an alloy it also counts how the atoms share the space.", "Our own script averages the atoms' charges, and gives any maximum of the density on a bond between two like atoms of a non-metal or metalloid to those atoms.", "Electrons between the atoms, as in an electride, count as an atom's unless the density has a maximum there.", "The values leave out spin–orbit coupling."], "structure": {"cell": {"a": 7.705, "b": 13.36, "c": 7.73, "beta": 109.3}, "sites": [["In", "2a", 0, 0, 0], ["Sn", "2d", 0, 0.5, 0.5], ["Sn", "4g", 0, 0.3347, 0], ["Sn", "4h", 0, 0.1691, 0.5], ["Te", "4i", 0.2496, 0, 0.7502], ["Te", "8j", 0.2501, 0.3332, 0.7498]], "relaxed_in": "r²SCAN+rVV10", "starting_structure": "a calculated one from the Alexandria database"}, "values": {"mean_charges_e": {"In": 0.64, "Sn": 0.68, "Te": -0.67}, "mean_basin_volumes_Å3": {"In": 24.2, "Sn": 25.6, "Te": 37.2}}, "ground_state": {"method": "r²SCAN+rVV10", "program": "our DFT code", "energy_above_hull_meV_per_atom": 16, "magnetic_order": "none"}, "run_times": {"this_property": ["Our DFT code, r²SCAN+rVV10 single point with Bader charges (12 atoms, 294 k-points): 26 s on 16 vCPUs (AMD EPYC)."]}}